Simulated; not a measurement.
{"formula": "BaAu2GeSe2S2", "space_group": "C2", "property": "dielectric response", "method": {"name": "r²SCAN perturbation theory for the field, and r²SCAN+rVV10 finite displacements for the vibrations, at 0 K", "program": "dft", "known_error": "In our tests against measurements, in r²SCAN, electronic permittivities over 5, in transition metals' compounds, were typically 16% too high (12 crystals), and static ones under 20 in those compounds were 13% off (10, mostly measured at room temperature)."}, "notes": ["In our tests on crystals that have gaps under 1.5 eV and no Pb or Bi, the electronic permittivity was up to 40% off.", "The indices and the reflectance, at normal incidence, hold well below the gap and above the vibrations, and the polarisability is by Clausius and Mossotti's relation. A single permittivity is a mean over directions, and the single index and the reflectance follow from the mean electronic permittivity. The principal indices are listed lowest first, and the birefringence is their spread.", "Tensors have x along a and y in the plane of a and b, and a Born tensor is that of the atom at its site's listed position, with a row for each direction of the field. An element's sites are numbered in the structure's order.", "The listed frequencies are harmonic, at Γ and transverse, with each degenerate set given once. Stability away from Γ wasn't calculated.", "The static permittivity is for a cell that keeps its shape, so it leaves out any part from a piezoelectric strain.", "The values leave out spin–orbit coupling."], "caution": "Some of these results are doubtful; see the notes after them.", "structure": {"cell": {"a": 10.112, "b": 8.171, "c": 6.518, "beta": 129.05}, "sites": [["Ba", "2a", 0, 0, 0], ["Au", "2b", 0, 0.325, 0.5], ["Au", "2b", 0, 0.6818, 0.5], ["Ge", "2a", 0, 0.4899, 0], ["Se", "4c", 0.1812, 0.6623, 0.3743], ["S", "4c", 0.164, 0.3319, 0.96]], "relaxed_in": "r²SCAN+rVV10", "starting_structure": "a calculated one from the Open Quantum Materials Database"}, "values": {"static_permittivity": 12.6, "electronic_permittivity": 6.79, "ionic_permittivity": 5.82, "refractive_index": 2.61, "principal_refractive_indices": [2.467, 2.575, 2.766], "birefringence": 0.299, "reflectance_below_the_gap": 0.198, "electronic_polarisability_Å3_per_formula_unit": 32.9, "static_permittivity_tensor": [[15.8, 0, 0.1], [0, 9.39, 0], [0.1, 0, 12.6]], "electronic_permittivity_tensor": [[7.23, 0, -0.5], [0, 6.08, 0], [-0.5, 0, 7.05]], "born_charges_e": [{"site": "Ba", "mean": 2.9, "tensor": [[2.66, 0, 0.44], [0, 3.4, 0], [0.38, 0, 2.66]]}, {"site": "Au1", "mean": 0.47, "tensor": [[0.5, 0, 0.07], [0, 0.05, 0], [-0.11, 0, 0.86]]}, {"site": "Au2", "mean": 0.38, "tensor": [[0.88, 0, -0.14], [0, -0.09, 0], [-0.08, 0, 0.35]]}, {"site": "Ge", "mean": 2.65, "tensor": [[2.28, 0, -0.69], [0, 2.76, 0], [-0.89, 0, 2.9]]}, {"site": "Se", "mean": -1.45, "tensor": [[-1.09, 0.16, 0.19], [-0.09, -1.35, 0.08], [0, -0.19, -1.92]]}, {"site": "S", "mean": -1.75, "tensor": [[-2.07, 0.44, -0.03], [0.15, -1.71, 0.21], [0.35, -0.06, -1.47]]}], "infrared_active_frequencies_cm-1": [29, 35, 49, 63, 71, 77, 84, 106, 112, 134, 136, 154, 192, 193, 227, 235, 268, 300, 313, 356, 365], "permittivity_that_each_adds": [1.91, 1.17, 0.11, 0.25, 0.03, 0.4, 0.0, 0.27, 0.32, 0.14, 0.08, 0.13, 0.27, 0.0, 0.09, 0.05, 0.19, 0.03, 0.1, 0.09, 0.19], "other_optical_frequencies_cm-1": [], "highest_polar_longitudinal_frequency_cm-1": 380}, "ground_state": {"method": "r²SCAN+rVV10", "program": "dft", "energy_above_hull_meV_per_atom": 30, "magnetic_order": "none"}, "notes_on_the_results": {"notes": ["The least direct gap is only 0.96 eV in r²SCAN+rVV10, whose gaps are usually too narrow, so the electronic permittivity and the figures that grow with it may be too large. In our tests r²SCAN's ε∞ was 7% above measurement in GaAs, but 29% in Cu₂O, whose band edge has d states.", "Of the 5.82 that the ions add to the mean permittivity, 1.91 comes from the vibration at 29 cm⁻¹ (kinetic energy 61% Ba, 21% Au and 11% Se) and 1.17 from that at 35 cm⁻¹ (46% Ba, 27% Au and 21% Se). The polar vibrations' mean frequency, weighted by what each adds and taken over inverse squares, is 41 cm⁻¹.", "The lowest optical vibration's kinetic energy is 61% Ba, 21% Au and 11% Se, and the highest one's 68% S and 32% Ge.", "The remaining notes are on the crystal's structure and ground state.", "At its size, the gap in r²SCAN+rVV10 is typically 20 to 40% too narrow, by our tests, and can be under half the real one."]}, "run_times": {"this_property": ["r²SCAN+rVV10 finite-difference Γ-point phonons with their ground state, 2 runs (8 atoms): 4.0 min (108 k-points) and 11 min (448 k-points) on 16 vCPUs (Intel Xeon).", "r²SCAN DFPT permittivity and Born charges with their ground state (8 atoms, 108 k-points, further k-points of its own for the field's response): 73 s on 16 vCPUs (Intel Xeon).", "Together these used 4.2 vCPU-hours."]}}